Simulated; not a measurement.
{"formula": "NaMn2S4", "space_group": "P2/m", "property": "relaxed structure and formation energy", "method": {"name": "r²SCAN", "program": "dft", "known_error": "On magnetic metals in our tests, it missed measured formation enthalpies by 0.08 eV per atom and volumes by 2% on average. Its competing phases and elements may have used any of our builds. Put on one zero, their energies agreed within 0.13 meV per atom in nine of ten, but about one magnetic run in fifty ended in another state."}, "notes": ["A learned potential took the relaxation's first steps, and DFT finished it. No distortion of lower symmetry was looked for, except any that an order of spins or orbitals brings, so the crystal may be unstable against one.", "The hull is built from a list of measured and predicted phases of these elements, in the same method. Most of those were relaxed by a learned potential and then loosely by DFT, which in a few left the potential's cell as it was.", "In our tests the cohesive energies of 22 transition metals missed by 0.4 eV per atom on average, and a compound carries its elements' errors in proportion.", "The states at the Fermi level are averaged over about 0.1 eV.", "A label such as Mn1 counts that element's sites, in the structure's order.", "The formation energy is relative to bcc Na, antiferromagnetic δ-Mn (lower in r²SCAN than its usual form) and orthorhombic S₈.", "Without a U, r²SCAN can turn an insulating sulfide or selenide with moments into a metal, as r²SCAN did GaV₄S₈ in our tests, though most such metals had no gap in HSE06 either.", "r²SCAN can give a metal moments that are too large, or that the real one lacks, and can choose the wrong order."], "caution": "Some of these results are doubtful; see the notes after them.", "values": {"formation_energy_eV_per_atom": -0.971, "energy_above_hull_meV_per_atom": 19, "cohesive_energy_eV_per_atom": 3.74, "band_gap_eV": 0.0, "states_at_fermi_level_per_eV_per_atom": 0.46, "unenhanced_sommerfeld_coefficient_mJ_per_K2_per_mol_of_atoms": 1.08, "density_g_per_cm3": 3.1, "volume_Å3_per_atom": 19.99, "magnetic_order": "ferrimagnetic", "kind_of_order_is_decided_in_this_method": false, "net_moment_μB_per_formula_unit": 0.03, "dimensions_of_bonding": 3, "is_polar": false, "nearest_neighbours_Å": {"Mn–S": 2.34, "Na–S": 2.87}, "neighbours": {"Na": "6 S (4 at 2.87 and 2 at 2.90 Å)", "Mn1": "6 S (2 at 2.34 and 4 at 2.42 Å) [MnS₆ octahedron]", "Mn2": "6 S (2 at 2.34 and 4 at 2.41 Å) [MnS₆ octahedron, angles 87 to 93°]", "S1": "3 Mn (1 at 2.34 and 2 at 2.41 Å) and 1 Na at 2.90 Å", "S2": "3 Mn (1 at 2.34 and 2 at 2.42 Å) and 2 Na at 2.87 Å"}, "shortest_distances_of_other_pairs_Å": {"Na–Mn": 3.4, "Mn–Mn": 3.42, "Na–Na": 3.5}, "lowest_mixture_of_other_formulas": [{"formula": "NaMnS2", "space_group": "Pmn2_1", "share_of_atoms": 0.571, "formation_energy_eV_per_atom": -1.146, "structure_is_by_analogy": true}, {"formula": "MnS2", "space_group": "P-3m1", "share_of_atoms": 0.429, "formation_energy_eV_per_atom": -0.782, "structure_is_by_analogy": true}], "energy_above_that_mixture_meV_per_atom": 19}, "structure": {"cell": {"a": 5.877, "b": 3.498, "c": 6.809, "beta": 91.29}, "sites": [["Na", "1a", 0, 0, 0], ["Mn", "1c", 0, 0, 0.5], ["Mn", "1h", 0.5, 0.5, 0.5], ["S", "2m", 0.3338, 0, 0.6926], ["S", "2n", 0.1669, 0.5, 0.3048]], "relaxed_in": "r²SCAN", "before_relaxation": {"source": "a calculated one from the Alexandria database", "space_group": "P2/m", "cell": {"a": 5.783, "b": 3.386, "c": 6.879, "beta": 90.4}, "sites": [["Na", "1a", 0, 0, 0], ["Mn", "1c", 0, 0, 0.5], ["Mn", "1h", 0.5, 0.5, 0.5], ["S", "2m", 0.3372, 0, 0.6897], ["S", "2n", 0.1648, 0.5, 0.3097]]}}, "notes_on_the_results": {"notes": ["Another order lies about as low in the rougher runs, and the net moment is small, so the kind of order isn't decided.", "Through its 6 S, Na shares faces with 2 Mn, edges with 2 Na, and corners with 12 Mn. Through its 6 S, Mn1 shares faces with 2 Na, edges with 6 Mn, and corners with 4 Na. Through its 6 S, Mn2 shares edges with 6 Mn, and corners with 8 Na.", "Another structure of this formula, one from our own calculations in space group P2_1/m, lies 11 meV per atom below the crystal. That structure has a formation energy of −0.982 eV per atom and 20.2 Å³ per atom, and is listed with 14 atoms in its primitive cell. On its own mesh of k-points, that structure's gap is zero in r²SCAN (a full calculation may find another magnetic order, and a gap that differs by about 1 eV).", "Its opposed Mn moments are equal, as in an antiferromagnet, and it counts as ferrimagnetic only because no symmetry relates their sites.", "Against the structure on which the magnetic orders were first compared, the lowest one's relaxation strains the crystal by up to 3.1% and shifts atoms by up to 0.05 Å."]}, "run_times": {"relaxation_and_ground_state": ["The learned potential PET-OMat, first guess at the structure, which DFT may not use (7 atoms): 9 s on 4 vCPUs (AMD EPYC).", "r²SCAN single point, 10 runs (7 atoms, spin-polarised): from 8 s (72 k-points) to 28 s (224 k-points, light settings) on 4 vCPUs (Intel Xeon), summing to 3.8 min.", "r²SCAN single point, 17 runs (spin-polarised): from 12 s (14 atoms, 112 k-points, light settings) to 60 s (14 atoms, 360 k-points) on 16 vCPUs (Intel Xeon), summing to 7.0 min.", "r²SCAN relaxation, 6 runs (spin-polarised): from 15 s (7 atoms, 280 k-points, 8 steps) to 2.4 min (14 atoms, 135 k-points, 10 steps) on 16 vCPUs (Intel Xeon), summing to 6.3 min.", "r²SCAN single point with band energies (7 atoms, 720 k-points, bands at 428 k-points, spin-polarised): 34 s on 16 vCPUs (Intel Xeon).", "Together these used 3.9 vCPU-hours."]}}